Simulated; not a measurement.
{"material": "amorphous SiO₂/largely crystalline HfO₂ with an oxide layer of 75% Sm and 25% Rb", "family": "dipole layers between amorphous silica and largely crystalline hafnia", "design": {"dopant": "Rb", "codopant": "Sm", "share": 75}, "added_cations_1e14_per_cm2": {"Rb": 1.81, "Sm": 5.44}, "method": "Learned potentials made this structure. NEP89 quenched the two films, and PET-MAD relaxed them, and then, with every mass set to 25 u, melted the middle of the stack at 5000 K, held it at 3200 K for 4.5 ps, cooled it to 1400 K in 9 ps and then to 100 K, and relaxed it. r²SCAN in our DFT code at 500 eV (PAW, Γ point, dipole correction) then relaxed it for up to 12 steps, towards 0.12 eV/Å. Atoms tagged 0 stayed where the potentials put them, and those tagged 2 moved as one body. The undoped stacks' and crystalline oxides' values were calculated beforehand in our DFT code, with the same PAW files. A threshold shift is the vacuum step of a blank, which is the same stack with a layer of HfO₂, less this stack's. The learned potential is poor for open 4f shells, so it melted Y in place of Sm, and only the DFT relaxation tells the two apart. There Sm is trivalent, with its 4f electrons held in the core, so their levels are left out of the gap.", "check_against_measurements": "This method missed its check: for six elements, differences between mean shifts were 0.32 V off, where 0.25 was allowed and predicting no change gives 0.44. That supports a large change's direction, and not its size. The other quantities are unchecked. No measured shift was compared for Rb. No measured shift was compared for Sm.", "limits": "There is no silicon channel, gate metal or fixed charge, and the layer was put at the interface by hand. The potentials have no explicit long-range electrostatics. PET-MAD's energies favour large dipoles more than r²SCAN's do, so it probably exaggerates differences between layers. The slab's free faces can set its gap. The melt's height is fixed by an assumed volume for each oxide, which the added thickness mostly repeats.", "note": "This is one small glass. Its step scatters from glass to glass by 0.6 to 1.2 V, depending on the layer, so only the mean of many is a prediction. A state's shares are as our DFT code divides it among the atoms, and another division would give other shares.", "caution": "Some of these results are doubtful; see the notes after them.", "zero_of_the_shifts": "The blank only adds HfO₂ to HfO₂, which should shift nothing, yet its vacuum step lies 0.26 ± 0.05 V from that of the stack with no layer, for an unknown cause. So the zero of these shifts is unsure by about that much, and those from the blank were mostly more negative than the measured ones.", "threshold_shift_of_all_cells_V": {"mean": -0.799, "standard_error": 0.088, "cells": 126, "mean_from_the_stack_with_no_layer": -0.53}, "r2SCAN": {"vacuum_step_hafnia_less_silica_eV": -0.005, "slab_gap_eV": 3.75, "highest_filled_state_shares": {"Si": 0.0, "O": 0.94, "Hf": 0.05, "Sm": 0.01, "Rb": 0.0}, "lowest_empty_state_shares": {"Si": 0.17, "O": 0.64, "Hf": 0.01, "Sm": 0.12, "Rb": 0.06}, "threshold_shift_V": -0.847, "largest_force_left_eV_per_angstrom": 0.071, "dopants": {"Rb": {"effective_coordination_number": 5.58, "oxygen_bond_angstrom": 2.98, "share_of_its_oxygens_on_Si": 1.0, "share_of_its_oxygens_on_Hf": 0.09}, "Sm": {"effective_coordination_number": 5.16, "oxygen_bond_angstrom": 2.314, "share_of_its_oxygens_on_Si": 0.45, "share_of_its_oxygens_on_Hf": 0.55}}, "Si_O_Si_bridges": 42, "oxygens_on_one_Si": 12, "O_O_bonds": 0}, "structure_from_the_learned_potentials": {"cell_angstrom": [10.5, 10.5, 29.0], "elements": "Si O Si O O O O O O Si O O O O Si Si O Si O Si O O O O Si O Si Si O O Si O O Si Si Si O O O Si O Si O O O Si Si Si Si O O O O O O O O O O O Si Si O O Si O O Si O O O O O O O Hf Hf O O Hf O O O Hf O O Hf O Hf O O Hf O Hf O O Hf Hf O O Hf O O Hf O O O O Hf Hf Hf O O O O O Hf O Hf O O O O O O O O Hf Hf O O O Hf Hf Hf O O O O O O Hf Hf O Sm Rb O Sm Sm O O Sm O Sm O Sm Rb O O O O O", "tags": "000101000011010100011110011110011111011001010010000110010001110111100011112121111121212121212111112212112121222211122122222112111221221212221222111111111111111111", "positions_angstrom": [[9.522, 5.212, 6.225], [1.116, 10.161, 7.435], [8.882, 2.516, 6.218], [10.442, 8.098, 12.178], [2.77, 6.05, 5.392], [0.178, 2.59, 15.8], [8.828, 3.955, 5.441], [6.67, 3.954, 8.791], [2.35, 8.626, 5.51], [1.227, 9.735, 5.846], [2.68, 4.159, 14.661], [6.847, 8.993, 18.077], [7.623, 1.512, 5.951], [4.539, 8.344, 9.845], [9.323, 7.994, 6.164], [3.23, 4.539, 8.984], [2.025, 3.406, 5.13], [4.542, 7.228, 8.675], [2.175, 1.933, 7.18], [9.866, 8.475, 13.671], [8.394, 0.95, 10.478], [0.102, 1.059, 9.038], [3.736, 7.179, 14.503], [5.944, 7.46, 7.857], [6.15, 8.318, 6.477], [3.978, 10.359, 11.578], [3.854, 7.118, 12.879], [10.393, 7.962, 9.207], [2.687, 0.773, 9.544], [8.635, 5.38, 7.592], [1.447, 2.0, 5.723], [9.428, 9.17, 9.726], [6.058, 2.054, 10.65], [4.973, 9.176, 11.164], [9.238, 2.662, 16.578], [0.175, 4.994, 10.324], [1.71, 0.561, 5.002], [4.166, 3.25, 9.349], [5.12, 8.092, 12.387], [3.375, 7.465, 5.96], [9.518, 6.581, 5.382], [6.98, 0.863, 11.319], [7.717, 8.217, 6.057], [4.207, 5.8, 9.343], [3.365, 7.484, 7.586], [2.111, 4.739, 6.106], [1.328, 8.625, 11.502], [8.258, 4.146, 8.568], [6.875, 0.624, 7.117], [3.033, 4.495, 7.402], [9.944, 7.774, 7.67], [6.925, 1.029, 12.893], [0.434, 4.78, 11.882], [5.924, 9.937, 6.569], [8.842, 2.826, 7.816], [10.179, 6.492, 9.87], [4.935, 7.755, 5.505], [0.576, 4.932, 6.604], [10.242, 9.147, 5.476], [1.341, 8.338, 9.876], [9.171, 0.232, 9.239], [5.694, 2.681, 9.218], [5.98, 1.523, 8.109], [2.551, 7.886, 12.224], [2.644, 0.705, 11.2], [9.269, 4.214, 9.872], [6.422, 9.848, 10.901], [1.67, 0.915, 8.333], [10.326, 1.927, 5.846], [8.086, 10.448, 7.962], [1.735, 4.599, 9.701], [1.412, 10.239, 11.692], [8.445, 1.274, 20.249], [6.722, 6.344, 18.264], [1.419, 4.674, 23.993], [10.275, 2.193, 19.82], [8.425, 6.118, 22.463], [8.776, 4.166, 16.9], [10.122, 6.47, 18.261], [10.32, 7.928, 19.887], [6.687, 1.04, 18.226], [3.507, 8.798, 17.811], [6.668, 2.283, 21.987], [8.406, 5.216, 18.634], [1.413, 2.23, 23.93], [6.958, 3.927, 19.113], [3.168, 3.526, 23.569], [1.32, 6.29, 20.352], [6.669, 3.533, 23.574], [1.37, 1.1, 20.352], [4.922, 9.924, 23.99], [3.186, 1.934, 19.76], [10.166, 7.526, 21.972], [3.238, 7.793, 19.702], [9.964, 4.112, 19.51], [1.588, 8.788, 20.033], [5.053, 10.11, 18.011], [5.079, 5.07, 18.661], [6.672, 10.253, 22.176], [8.425, 9.93, 23.987], [6.491, 2.16, 19.848], [3.172, 4.997, 22.178], [5.006, 6.353, 20.301], [6.724, 7.786, 19.814], [10.169, 10.252, 22.166], [4.92, 0.947, 20.345], [3.167, 2.276, 21.982], [3.631, 1.213, 17.966], [4.923, 0.867, 22.467], [10.172, 8.779, 23.556], [1.42, 0.864, 22.455], [10.161, 2.28, 21.976], [1.983, 0.62, 15.57], [1.733, 3.096, 18.816], [8.392, 6.367, 20.333], [8.421, 2.238, 23.939], [4.923, 6.115, 22.466], [3.94, 5.64, 12.311], [3.174, 8.778, 23.56], [6.683, 7.531, 21.981], [3.176, 7.524, 21.977], [3.174, 10.249, 22.169], [4.916, 4.676, 23.998], [1.807, 7.352, 16.313], [10.197, 9.152, 18.235], [1.422, 7.482, 23.925], [8.818, 9.902, 16.277], [1.224, 5.085, 18.723], [8.44, 10.208, 18.323], [8.432, 7.487, 23.938], [6.672, 5.003, 22.184], [3.136, 6.039, 18.503], [8.42, 0.871, 22.461], [1.422, 6.11, 22.459], [2.983, 5.715, 15.953], [4.915, 2.233, 23.943], [9.506, 1.703, 17.932], [4.928, 7.483, 23.936], [8.422, 4.681, 23.994], [10.171, 4.997, 22.173], [4.986, 8.876, 19.836], [6.678, 8.78, 23.566], [10.168, 3.527, 23.565], [1.423, 9.924, 23.98], [7.128, 0.124, 14.878], [9.036, 4.508, 13.953], [4.448, 4.64, 16.81], [10.226, 7.833, 16.452], [2.336, 2.59, 16.425], [5.176, 10.059, 15.964], [0.64, 8.984, 14.6], [2.456, 4.121, 12.539], [2.568, 2.108, 11.9], [10.375, 0.523, 14.972], [4.587, 3.406, 19.664], [2.976, 9.143, 15.69], [7.708, 7.278, 11.274], [1.447, 4.75, 16.796], [9.221, 7.234, 14.461], [8.297, 1.896, 15.486], [8.452, 8.958, 20.037], [8.91, 9.787, 13.588]]}, "structure_after_r2SCAN": {"cell_angstrom": [10.5, 10.5, 29.0], "elements": "Si O Si O O O O O O Si O O O O Si Si O Si O Si O O O O Si O Si Si O O Si O O Si Si Si O O O Si O Si O O O Si Si Si Si O O O O O O O O O O O Si Si O O Si O O Si O O O O O O O Hf Hf O O Hf O O O Hf O O Hf O Hf O O Hf O Hf O O Hf Hf O O Hf O O Hf O O O O Hf Hf Hf O O O O O Hf O Hf O O O O O O O O Hf Hf O O O Hf Hf Hf O O O O O O Hf Hf O Sm Rb O Sm Sm O O Sm O Sm O Sm Rb O O O O O", "tags": "000101000011010100011110011110011111011001010010000110010001110111100011112121111121212121212111112212112121222211122122222112111221221212221222111111111111111111", "positions_angstrom": [[9.522, 5.212, 6.225], [1.116, 10.161, 7.435], [8.882, 2.516, 6.218], [10.585, 7.938, 12.025], [2.77, 6.05, 5.392], [0.518, 2.548, 15.619], [8.828, 3.955, 5.441], [6.67, 3.954, 8.791], [2.35, 8.626, 5.51], [1.227, 9.735, 5.846], [3.026, 4.197, 14.552], [7.177, 8.921, 17.939], [7.623, 1.512, 5.951], [4.553, 8.379, 9.806], [9.323, 7.994, 6.164], [3.236, 4.539, 8.98], [2.025, 3.406, 5.13], [4.542, 7.228, 8.675], [2.175, 1.933, 7.18], [9.978, 8.352, 13.498], [8.447, 1.015, 10.42], [0.121, 1.095, 9.012], [4.015, 7.098, 14.379], [5.944, 7.46, 7.857], [6.15, 8.318, 6.477], [4.056, 10.382, 11.54], [4.061, 7.07, 12.762], [10.44, 7.965, 9.192], [2.705, 0.741, 9.522], [8.635, 5.38, 7.592], [1.447, 2.0, 5.723], [9.51, 9.204, 9.706], [6.083, 2.082, 10.644], [5.058, 9.216, 11.097], [9.594, 2.618, 16.398], [0.168, 4.998, 10.323], [1.71, 0.561, 5.002], [4.166, 3.247, 9.344], [5.265, 8.127, 12.298], [3.375, 7.465, 5.96], [9.518, 6.581, 5.382], [7.05, 0.906, 11.275], [7.717, 8.217, 6.057], [4.217, 5.798, 9.32], [3.365, 7.484, 7.586], [2.111, 4.739, 6.106], [1.468, 8.522, 11.426], [8.258, 4.146, 8.568], [6.875, 0.624, 7.117], [3.033, 4.495, 7.402], [9.944, 7.774, 7.67], [7.076, 1.091, 12.835], [0.397, 4.791, 11.878], [5.924, 9.937, 6.569], [8.842, 2.826, 7.816], [10.21, 6.482, 9.812], [4.935, 7.755, 5.505], [0.576, 4.932, 6.604], [10.242, 9.147, 5.476], [1.431, 8.296, 9.788], [9.201, 0.249, 9.213], [5.698, 2.688, 9.215], [5.98, 1.523, 8.109], [2.713, 7.795, 12.125], [2.679, 0.66, 11.177], [9.261, 4.22, 9.869], [6.486, 9.908, 10.806], [1.67, 0.915, 8.333], [10.326, 1.927, 5.846], [8.086, 10.448, 7.962], [1.749, 4.603, 9.708], [1.496, 10.136, 11.67], [8.78, 1.16, 20.056], [7.058, 6.252, 18.08], [1.757, 4.553, 23.82], [10.611, 2.108, 19.653], [8.762, 5.998, 22.29], [9.126, 4.127, 16.726], [10.449, 6.387, 18.163], [10.651, 7.858, 19.738], [6.998, 0.974, 18.029], [3.827, 8.695, 17.732], [7.005, 2.162, 21.814], [8.735, 5.122, 18.478], [1.75, 2.11, 23.758], [7.295, 3.826, 18.933], [3.506, 3.406, 23.396], [1.722, 6.198, 20.182], [7.007, 3.412, 23.401], [1.697, 0.998, 20.181], [5.26, 9.804, 23.817], [3.504, 1.835, 19.608], [10.504, 7.405, 21.799], [3.558, 7.66, 19.561], [10.282, 4.021, 19.363], [1.921, 8.689, 19.888], [5.361, 10.008, 17.98], [5.434, 4.949, 18.495], [7.01, 10.132, 22.004], [8.763, 9.81, 23.815], [6.82, 2.066, 19.673], [3.51, 4.876, 22.005], [5.322, 6.215, 20.126], [7.07, 7.68, 19.659], [10.506, 10.132, 21.993], [5.256, 0.815, 20.136], [3.505, 2.155, 21.809], [3.897, 1.072, 17.822], [5.26, 0.747, 22.295], [10.51, 8.659, 23.383], [1.758, 0.744, 22.282], [10.498, 2.159, 21.803], [2.293, 0.598, 15.19], [2.072, 3.033, 18.711], [8.7, 6.257, 20.175], [8.758, 2.117, 23.766], [5.26, 5.995, 22.293], [4.188, 5.62, 12.14], [3.511, 8.658, 23.387], [7.02, 7.41, 21.808], [3.513, 7.404, 21.804], [3.512, 10.128, 21.996], [5.254, 4.556, 23.825], [2.073, 7.304, 16.18], [10.508, 9.101, 18.107], [1.759, 7.362, 23.752], [9.148, 9.886, 16.113], [1.53, 4.998, 18.582], [8.766, 10.154, 18.182], [8.769, 7.366, 23.765], [7.009, 4.883, 22.011], [3.475, 5.948, 18.271], [8.758, 0.751, 22.288], [1.759, 5.99, 22.286], [3.295, 5.697, 15.917], [5.253, 2.113, 23.77], [9.824, 1.67, 17.761], [5.265, 7.363, 23.763], [8.759, 4.561, 23.822], [10.508, 4.877, 22.001], [5.325, 8.745, 19.734], [7.015, 8.66, 23.393], [10.505, 3.406, 23.392], [1.761, 9.804, 23.807], [7.347, 0.071, 14.844], [8.607, 4.405, 13.806], [4.771, 4.481, 16.668], [10.421, 7.742, 16.278], [2.736, 2.535, 16.249], [5.43, 9.979, 15.915], [0.78, 8.863, 14.372], [2.53, 4.158, 12.463], [2.5, 2.047, 11.887], [10.669, 0.558, 14.516], [4.942, 3.277, 19.49], [3.28, 9.131, 15.566], [7.82, 7.314, 11.34], [1.745, 4.697, 16.66], [9.309, 7.113, 14.258], [8.619, 1.908, 15.302], [8.773, 8.868, 19.895], [9.01, 9.637, 13.333]]}, "notes_on_the_results": {"known_limit": "Where our DFT code holds a lanthanide's 4f shell in the core, it uses pslibrary's PAW files with an added f projector. That projector was set by agreement with VASP, so a repeat in VASP isn't wholly independent. "}, "run_times": ["melt and quench of 2 cells with the learned potential PET-MAD, 64 runs (162 atoms): 2,104 to 6,999 s each on 4 vCPUs (AMD EPYC, Intel Xeon).", "r²SCAN relaxation in our DFT code, 127 runs (162 atoms): 196 to 1,359 s each on 16 vCPUs (AMD EPYC, Intel Xeon).", "HSE06 single point in our DFT code, 4 runs (162 atoms): 490 to 1,117 s each on 16 vCPUs (AMD EPYC, Intel Xeon)."]}